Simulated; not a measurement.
{"formula": "Bi2MnTe4", "space_group": "R-3m", "property": "lattice thermal conductivity", "of": {"temperature_K": 300}, "method": {"name": "the phonons' Boltzmann equation with three-phonon, four-phonon and isotope scattering but none by spins, and wave-like tunnelling between branches, on forces from r²SCAN+rVV10", "program": "The DFT code, phono3py 4.13 and FourPhonon 1.3, with our own scripts for the force constants", "known_error": "In our test of r²SCAN+rVV10 near 300 K on 14 crystals of layers or chains, and none of molecules, it was typically a factor of 1.4 from the measured value, and mostly too high. None of those was a metal or a magnet, or held hydrogen."}, "notes": ["The conductivity is a mean over directions, for the perfect lattice as it is at 0 K, whether or not that survives to this temperature.", "Across weak bonds the value is the least sure: in three layered crystals, other random supercells moved it by 11 to 24%, and the ratio of the best direction to the worst by up to 37%.", "The forces are those of the antiferromagnetic state that was calculated, at 0 K. Heat that the spins carry is left out, and so is their scattering of phonons. That scattering would lower the lattice's part, above all where the spins are disordered. In our test at 300 K, MnF₂, MnO and MnTe, and NiO and Fe₂O₃ with a U, came out at 0.7 to 1.4 times their measured conductivities, but Cr₂O₃ at 3.4 times.", "The strongest bonds set the cubic forces' share, which says little of a loosely held atom.", "The carriers' medians are weighted by the heat that each mode carries, and that of the free path needn't be the product of the other two. These medians follow whichever modes still carry the heat, so more scattering can raise them.", "The carriers' speed along a direction is only its part that way, and the figures that name no direction are of the mean.", "Branches are counted from the lowest at each wavevector.", "The phonons' mesh has 1,521 wavevectors, and a listed mode's share of the heat is that of all its equivalent wavevectors together. The modes nearest Γ also stand for the longer waves that the mesh misses, so their shares, and those of the lowest frequencies, depend on the mesh.", "Tunnelling between branches is in the conductivity, and is left out of the shares of the heat and of the medians.", "The grains' walls are taken to scatter every phonon. The values by axis within one grain have the bulk crystal's tunnelling.", "An element's sites are numbered in the order in which the structure lists them.", "The heat capacity and the diffusivity too are the vibrations' alone.", "Wavevectors q are in the reciprocal axes of the conventional cell.", "The vibrations are calculated without spin–orbit coupling, which can shift them with such heavy atoms.", "The remaining notes are on the crystal's structure and ground state.", "Without spin–orbit coupling, the gap in r²SCAN+rVV10 of a compound of Pb, Bi or Po can be far wider than the real one, as it is in PbTe and Bi₂Te₃.", "With spin–orbit coupling a gap in r²SCAN+rVV10 is usually too narrow, so it needn't be nearer the real one than the gap without.", "r²SCAN+rVV10 can choose the wrong magnetic order, or give one to a crystal that really has none."], "caution": "Some of these results are doubtful; see the notes after them.", "structure": {"cell": {"a": 4.314, "c": 41.632}, "sites": [["Bi", "6c", 0, 0, 0.4218], ["Mn", "3a", 0, 0, 0], ["Te", "6c", 0, 0, 0.1301], ["Te", "6c", 0, 0, 0.2962]], "relaxed_in": "r²SCAN+rVV10", "starting_structure": "a measured one from the Crystallography Open Database"}, "values": {"conductivity_W_per_m_K": 1.4, "conductivity_by_axis_W_per_m_K": {"a": 1.8, "b": 1.8, "c": 0.66}, "isotopically_pure_conductivity_W_per_m_K": 1.4, "conductivity_in_100_nm_grains_W_per_m_K": 1.1, "conductivity_by_axis_within_one_100_nm_grain_W_per_m_K": {"a": 1.4, "b": 1.4, "c": 0.43}, "frequency_below_which_heat_is_carried_in_100_nm_grains_cm-1": {"50%": 38, "90%": 91}, "percent_of_heat_by_the_lowest_three_branches_in_100_nm_grains": 57, "lattice_thermal_diffusivity_mm2_per_s": 1.1, "isochoric_heat_capacity_MJ_per_m3_K": 1.27, "heat_carriers": {"median_free_path_nm": 15, "median_speed_km_per_s": 1.2, "median_lifetime_ps": 12, "percent_of_heat_capacity_that_carries_half_the_heat": 2.1}, "heat_carriers_along_the_best_direction": {"median_speed_km_per_s": 1.0, "median_lifetime_ps": 11, "percent_of_heat_capacity_that_carries_half_the_heat": 1.5}, "heat_carriers_along_the_worst_direction": {"median_speed_km_per_s": 0.73, "median_lifetime_ps": 50, "percent_of_heat_capacity_that_carries_half_the_heat": 0.17}, "frequency_below_which_heat_is_carried_cm-1": {"50%": 31, "90%": 82}, "percent_of_heat_by_frequency_cm-1": {"0 to 20": 25, "20 to 40": 38, "40 to 60": 23, "60 to 80": 5, "80 to 100": 4, "100 to 120": 4, "over 120": 3}, "percent_of_heat_by_branch": {"1": 27, "2": 17, "3": 21, "4": 7, "5": 7, "6": 6, "7 to 21": 14}, "modes_that_carry_the_most_heat": [{"branch": 3, "at": "q = (0, 1/13, 1/3)", "equivalent_wavevectors": 6, "frequency_cm-1": 21, "speed_km_per_s": 2.9, "lifetime_ps": 30, "percent_of_heat": 2.8}, {"branch": 3, "at": "q = (0, 0, 1/3)", "equivalent_wavevectors": 2, "frequency_cm-1": 6, "speed_km_per_s": 2.2, "lifetime_ps": 370, "percent_of_heat": 2.5}, {"branch": 3, "at": "q = (1/13, 0, 0)", "equivalent_wavevectors": 6, "frequency_cm-1": 22, "speed_km_per_s": 3.0, "lifetime_ps": 18, "percent_of_heat": 2.1}, {"branch": 3, "at": "q = (0, 1/13, 2/3)", "equivalent_wavevectors": 6, "frequency_cm-1": 22, "speed_km_per_s": 2.4, "lifetime_ps": 39, "percent_of_heat": 1.9}, {"branch": 1, "at": "q = (1/13, 0, 1/3)", "equivalent_wavevectors": 6, "frequency_cm-1": 11, "speed_km_per_s": 1.5, "lifetime_ps": 75, "percent_of_heat": 1.8}, {"branch": 1, "at": "q = (1/13, 0, 0)", "equivalent_wavevectors": 6, "frequency_cm-1": 11, "speed_km_per_s": 1.8, "lifetime_ps": 40, "percent_of_heat": 1.7}, {"branch": 1, "at": "q = (1/13, 1/13, 1/3)", "equivalent_wavevectors": 12, "frequency_cm-1": 17, "speed_km_per_s": 1.5, "lifetime_ps": 51, "percent_of_heat": 1.6}, {"branch": 2, "at": "q = (1/13, 0, 1/3)", "equivalent_wavevectors": 6, "frequency_cm-1": 11, "speed_km_per_s": 1.6, "lifetime_ps": 59, "percent_of_heat": 1.6}], "heat_capacity_weighted_anharmonic_linewidth_percent_of_frequency": 2.9, "cubic_forces_at_classical_thermal_displacements_percent_of_harmonic": 22, "four_phonon_percent_of_heat_carrying_phonons_scattering": 9, "tunnelling_percent_of_conductivity": 10}, "ground_state": {"method": "r²SCAN+rVV10", "program": "dft", "energy_above_hull_meV_per_atom": 12, "magnetic_order": "antiferromagnetic"}, "notes_on_the_results": {"notes": ["The force constants were fitted to the forces in 56 randomly displaced supercells, without the long-range forces of Born charges, which couldn't be calculated.", "The conductivity would be 10% higher without four-phonon scattering, and 2% lower in the relaxation-time approximation.", "Our own correction for the longest sound waves, which phono3py's mesh samples poorly, gives 5% of the conductivity.", "Tunnelling isn't calculated again for the mean values without four-phonon scattering, with one isotope of each element and in grains, but is held at 0.14 W/(m K).", "By the fitted force constants, the lowest optical mode at Γ is 29 cm⁻¹, moving the atoms mostly perpendicular to c, with 66% of its kinetic energy on Bi and 34% on Te (28% on Te1); and the lowest mode of the waves that double the cell, at q = (0, 0, 3/2), is 14 cm⁻¹, moving the atoms mostly perpendicular to c, with 48% of its kinetic energy on Bi and 46% on Te (23% on Te2 and 23% on Te1). Under 40 cm⁻¹ the fit can be off by tens of cm⁻¹, and can hide a weak instability.", "A separate calculation of its harmonic spectrum, by frozen waves, found no imaginary mode at its own wavevectors."]}, "run_times": {"this_property": ["Drawing of randomly displaced supercells: 1 s on 4 vCPUs (Intel Xeon).", "r²SCAN+rVV10 single point, 60 runs (spin-polarised): from 31 s (42 atoms, 8 k-points) to 2.2 min (70 atoms, 12 k-points) on 16 vCPUs (AMD EPYC), summing to 57 min.", "PBEsol+U single point (14 atoms, 49 k-points, spin-polarised): 32 s on 4 vCPUs (Intel Xeon).", "PBEsol+U single point (14 atoms, 200 k-points, spin-polarised): 9 s on 16 vCPUs (AMD EPYC).", "PBEsol+U relaxation, 2 runs (14 atoms, spin-polarised): 10 s (49 k-points, 7 steps) and 11 s (100 k-points, 3 steps) on 16 vCPUs.", "PBEsol+U single point with band energies, 2 runs (14 atoms, 100 k-points, spin-polarised): 12 s (bands at 26 k-points) and 24 s (bands at 58 k-points) on 16 vCPUs.", "PBEsol+U DFPT permittivity and Born charges with their ground state, 2 runs (14 atoms, spin-polarised): 29 min (100 k-points, 576-point k-mesh for the field's response in a reduced basis) and 40 min (392 k-points, 504-point k-mesh for the field's response in a reduced basis) on 32 vCPUs (Intel Xeon).", "phono3py and FourPhonon, phonon Boltzmann transport with three-phonon scattering and randomly sampled four-phonon processes, after a fit of force constants to given forces (7 atoms, 1,521 three-phonon q-points): 3.2 min on 16 vCPUs (Intel Xeon).", "Together these used 54 vCPU-hours."]}}